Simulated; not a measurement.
{"formula": "Hf11Ga10", "space_group": "I4/mmm", "property": "electric field gradients and quadrupole couplings", "method": {"name": "r²SCAN", "program": "dft", "known_error": "In our tests on 74 crystals, 83 quadrupole couplings of various elements lay typically 10% from the measured ones, and within 25% four times in five, though small ones can be far off."}, "notes": ["The gradients are for atoms at rest. Vzz is the tensor's principal value of largest size. A coupling is the size of eQVzz/h, for the isotope's tabulated quadrupole moment Q (Stone, IAEA, INDC(NDS)-0833, 2021). A site's number counts its element's sites in the structure's order.", "Spin–orbit coupling is left out, which can move the gradients at and beside Hf. In our tests it moved some heavy elements' by next to nothing, and Bi's in Bi₂Se₃ by over half."], "caution": "Some of these results are doubtful; see the notes after them.", "values": {"sites": {"Hf1": {"Vzz_1e21_V_per_m2": 9.45, "asymmetry": 0.0, "isotope": "177Hf", "quadrupole_coupling_size_MHz": 770, "highest_NQR_line_MHz": 165}, "Hf2": {"Vzz_1e21_V_per_m2": -19.3, "asymmetry": 0.07, "isotope": "177Hf", "quadrupole_coupling_size_MHz": 1575, "highest_NQR_line_MHz": 337}, "Hf3": {"Vzz_1e21_V_per_m2": 16.3, "asymmetry": 0.06, "isotope": "177Hf", "quadrupole_coupling_size_MHz": 1326, "highest_NQR_line_MHz": 284}, "Hf4": {"Vzz_1e21_V_per_m2": -12.9, "asymmetry": 0.22, "isotope": "177Hf", "quadrupole_coupling_size_MHz": 1051, "highest_NQR_line_MHz": 224}, "Ga1": {"Vzz_1e21_V_per_m2": 0.03}, "Ga2": {"Vzz_1e21_V_per_m2": 4.67, "asymmetry": 0.0, "Vzz_axis": "along c (along its bonds to Ga and Hf)", "isotope": "69Ga", "quadrupole_coupling_size_MHz": 19.3, "highest_NQR_line_MHz": 9.65}, "Ga3": {"Vzz_1e21_V_per_m2": -3.32, "asymmetry": 0.33, "Vzz_axis": "at right angles to c", "isotope": "69Ga", "quadrupole_coupling_size_MHz": 13.7, "highest_NQR_line_MHz": 6.98}, "Ga4": {"Vzz_1e21_V_per_m2": -2.53, "asymmetry": 0.1, "Vzz_axis": "at right angles to c", "isotope": "69Ga", "quadrupole_coupling_size_MHz": 10.5, "highest_NQR_line_MHz": 5.23}, "Ga5": {"Vzz_1e21_V_per_m2": 8.38, "asymmetry": 0.88, "Vzz_axis": "towards a neighbouring Ga", "isotope": "69Ga", "quadrupole_coupling_size_MHz": 34.7, "highest_NQR_line_MHz": 19.4}}}, "structure": {"cell": {"a": 10.291, "c": 14.684}, "sites": [["Hf", "4e", 0, 0, 0.3233], ["Hf", "8h", 0.1753, 0.1753, 0], ["Hf", "16n", 0, 0.2509, 0.1883], ["Hf", "16n", 0, 0.3337, 0.3965], ["Ga", "4d", 0, 0.5, 0.25], ["Ga", "4e", 0, 0, 0.1079], ["Ga", "8h", 0.373, 0.373, 0], ["Ga", "8i", 0.3569, 0, 0], ["Ga", "16m", 0.2067, 0.2067, 0.3269]], "relaxed_in": "r²SCAN", "starting_structure": "a measured one from the Crystallography Open Database"}, "ground_state": {"method": "r²SCAN", "program": "dft", "energy_above_hull_meV_per_atom": 22, "magnetic_order": "none"}, "notes_on_the_results": {"notes": ["At Ga1, a coarser mesh of k-points changes the gradient by 28%.", "By Löwdin's projections, Ga2's p orbital along the axis of Vzz holds 0.82 electrons, and the two across it 0.93 each on average; Ga3's p orbital along the axis of Vzz holds 0.83 electrons, and the two across it 0.77 each on average; Ga5's p orbital along the axis of Vzz holds 0.69 electrons, and the two across it 0.92 each on average. These counts move charge from anions to cations, so they compare only between sites with like neighbours, and to about 0.03 electron. In our tests such counts followed large changes of a gradient, but not always those of about 10%.", "At Hf1, Hf2, Hf3 and Hf4, a coarser mesh of k-points may change the gradient by up to a quarter, or by 0.04 × 10²¹ V/m² where it is small.", "At Ga1 the asymmetry comes out as 0.00, with Vzz along c, and 69Ga's coupling and highest NQR line as 0.116 and 0.058 MHz. Only Vzz is given as a value, and it shows only that the gradient is near zero, since in a metal so small a one may be mostly the k-mesh's noise.", "Where the asymmetry is near 1, Vzz's sign and axis say little."]}, "run_times": {"this_property": ["r²SCAN single point with electric field gradients, 2 runs (42 atoms): 41 s (75 k-points) and 54 s (5×5×5 k-mesh) on 16 vCPUs (AMD EPYC).", "r²SCAN single point (42 atoms, 5×5×5 k-mesh): 1.9 min on 16 vCPUs (AMD EPYC).", "Together these used 55 vCPU-minutes."]}}